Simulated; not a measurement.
{"subject": "A step of wet etching: the Ge–Si bond of GeF₃–SiH₃, attacked in water by F⁻, with 3 further water molecules", "context": "The cluster is a free molecule that stands for one site of SiGe, with no lattice to hold it. The etchant is met in ammonium fluoride and buffered HF. Clusters and etchants are crossed systematically, so this needn't be a workable etch, and one step's rate isn't a film's etch rate.", "cluster_smiles": "[F][Ge:1]([F])([F])[SiH3:2]", "etchant_smiles": "[F-:3]", "numbered_atoms": "1 is the centre, 2 leaves it, and 3 or an atom like it attacks. Protons on N, O, S and halogens are free to move, so the names are of the starting forms.", "total_charge": -1, "method": {"search": "A learned potential (OrbMol-v2), with a correction for the solvent that we fitted to DFT, searched at random for the complexes, intermediates and saddles, with protons passing directly or by way of the other molecules. It kept only paths on which the named etchant breaks the named bond, though a water may bind the centre too, and which leave the cluster's other bonds whole. So an attack by another of the molecules, on another bond or on a capping group may be faster. Most of that search ran on a quicker network that we taught to copy the potential, which then refined the lowest. All structures are closed shells, so no path by way of radicals, or of the solid's own electrons and holes, was searched.", "structures_and_vibrations": "B3LYP-D4 in PySCF, in a C-PCM continuum of water with SMD's radii (but at least 2 Å for metals), then converged the lowest candidates, followed each saddle downhill to both its ends by relaxations in short steps, and gave the vibrations, by differences of its forces. Its basis is def2-SVP on H to F, and def2-TZVP on heavier atoms without the main groups' f functions, with diffuse functions on N, chalcogens and halogens. Every structure, vibration and energy here is from DFT or beyond. ", "energies": "Final energies are single points by PySCF, in the def2-TZVPD basis with density fitting, in SMD's continuum of water at 25 °C, with SMD18's radii for Br and I and at least 2 Å for each metal. Elements past Kr have def2's scalar-relativistic core potentials, and there is no other relativity, no spin–orbit coupling and no counterpoise correction. The second continuum is C-PCM, with 1.2 times the van der Waals radii (1.32 Å for H, and at least 2.4 Å for metals) and no surface tensions. The values in a vacuum are on the same structures. There most ions with two or more negative charges don't bind their last electrons, which only the basis holds in. CCSD(T) is a composite estimate of its basis limit in a vacuum, with ωB97M-V's solvation energy added: Hartree–Fock in quadruple zeta, MP2's correlation extrapolated from triple and quadruple zeta (both by PySCF), and Psi4's DLPNO-CCSD(T) less its local MP2 in triple zeta, with its normal cut-offs, but for a tight one on pairs and looser ones on triples. The bases are jun-cc-pV(n+d)Z for H, B to F and Al to Cl, cc-pwCVnZ for the d block, and aug-cc-pwCVnZ less its highest diffuse shell for the heavier p block, with core potentials from Cu on. The d block's outer cores and the heavier p block's d shells are correlated, and other cores are frozen. On 14 small reactions of ours, the local approximation was 0.014 eV (0.6% of their mean size) from canonical CCSD(T) on average, and at most 0.04 eV (3%), and bound every complex a little too weakly.", "charges_and_bond_orders": "Charges, Wiberg's bond orders (both in intrinsic atomic orbitals) and frontier levels are ωB97M-V's in SMD. Atoms are numbered by their lines in that point's own structure, and angles are in degrees.", "free_energies": "A free energy adds to each method's energy the zero-point and thermal terms of a rigid rotor and harmonic oscillator, with Grimme's free-rotor entropy for soft modes, at 1 mol/L. Each state is the lowest arrangement that was found for it, with no symmetry number or entropy of conformers, so values are for one bond. Changes of conformer and of hydrogen bonds, the moves of protons away from an intermediate's centre or within the reactants' and products' complexes, and a metal's uptake of water are all taken to be fast.", "barriers_and_rates": "The barrier is the largest rise in free energy along the path, from the separate reactants, their complex, or any intermediate that is reached before that rise's top. B3LYP-D4, with estimated thermal terms, judges which minima off the path are so reached. But where such a minimum seemed deep enough to raise the barrier, and its way in lay within about 30 kJ/mol of that top, ωB97M-V at 25 °C settles it for all methods. Every method's barrier is along the path that is lowest by ωB97M-V, which needn't be its own lowest. Rates are Eyring's, with no tunnelling or recrossing. The continuum is that of pure water at 25 °C at every temperature, which is a rough stand-in for a hot or concentrated bath, and its own entropy is counted in the energy. Bringing molecules together costs a gas's entropy here, so a barrier from the separate reactants probably grows too fast with temperature, by roughly 15 kJ/mol in 100 K, and these rates give no reliable activation energy."}, "known_errors": "These calculations missed their check against measurements, in every method. On 31 measured rates of molecules in water, ωB97M-V's barriers are 13 kJ/mol (17%) off on average, which is over a hundredfold in rate. It orders 49 of 53 clearly different pairs of molecules' rates rightly, but its differences are about as far off as the measured ones are large. Against 19 etch rates of Si, Ge and their compounds, each taken as one site's barrier, it's 27 kJ/mol (30%) off, and orders only 16 of 21 clear pairs rightly, so it doesn't predict selectivities. Its 22 activation energies are 30 kJ/mol (51%) too low on average. No molecule tested an oxidation, fluoride's attack on Si, or any bond of Si or Ge but Si–O, and nothing tested HfO₂, ZrO₂, a low-k film or any III–V compound but AlN. For bonds of Ge, ωB97M-V rightly makes SiGe slower than Si in TMAH, but with a barrier 40 kJ/mol (46%) too high. That of Ge in H₂O₂ is 57 (83%) too high, which wrongly makes it slower than Si there, though it really etches far faster. In our own tests, three new searches in place of the one, with an earlier and less thorough way of following them up, moved 102 barriers by 4 kJ/mol (6%) on average, 13 of them by over 10, and by at most 26. Converging and vibrating the structures again in a triple-zeta basis on every atom moved 21 smaller cases' barriers by 1.2 kJ/mol (1.4%) on average, and by at most 4. The forces leave out the grid's response. Adding it, on a finer grid, moved 34 structures' free energies by 0.3 kJ/mol on average (0.4% of a typical barrier), and by at most 3.", "separate_reactants": {"about": "The zero of every level is the cluster alone at 1 mol/L, and the etchant together with its waters at 1 mol/L, each in the continuum.", "cluster": {"centre": "Ge2", "centre's_charge": 1.5, "centre's_neighbours": [{"atoms": "Ge2–Si5", "group": "SiH₃, which leaves", "length_ang": 2.409, "bond_order": 0.89, "charge": 0.5}, {"atoms": "Ge2–F1", "group": "F", "length_ang": 1.765, "bond_order": 0.65, "charge": -0.57, "hydrogen_bonds_accepted": 0, "angle_from_the_leaving_atom": 117}, {"atoms": "Ge2–F3", "group": "F", "length_ang": 1.765, "bond_order": 0.65, "charge": -0.57, "hydrogen_bonds_accepted": 0, "angle_from_the_leaving_atom": 117}, {"atoms": "Ge2–F4", "group": "F", "length_ang": 1.765, "bond_order": 0.65, "charge": -0.57, "hydrogen_bonds_accepted": 0, "angle_from_the_leaving_atom": 117}], "highest_filled_eV": -11.655, "lowest_empty_eV": 0.528}, "etchant_with_its_waters": {"molecules": "F⁻ + 3 H₂O", "highest_filled_eV": -11.043, "imaginary_modes_counted_as_real_per_cm": ["44i"]}}, "mechanism": "associative: the centre takes a new group, and the bond breaks afterwards", "lowest_path_found": [{"point": "held point 1", "what": "No lower saddle was found for this part, in which Ge2–F6 forms. In its place this is the structure relaxed with Ge2–F6 held apart, from which DFT falls to the bonded side when it's let go.", "force_left_on_that_bond_eV_per_ang": 0.08, "free_energy_at_25_C_kJ_per_mol": {"ωB97M-V": 34.0, "PBE0-D3(BJ)": 36.0, "r²SCAN-D4": 31.9, "LC-ωPBE-D3(BJ)": 38.7, "CCSD(T)": 35.9, "ωB97M-V in C-PCM": 40.6}, "energy_without_thermal_terms_by_ωB97M-V_kJ_per_mol": -28.0, "centre": "Ge2", "centre's_charge": 1.48, "centre's_neighbours": [{"atoms": "Ge2–Si5", "group": "SiH₃, which leaves", "length_ang": 2.418, "bond_order": 0.89, "charge": 0.5}, {"atoms": "Ge2–F1", "group": "F", "length_ang": 1.772, "bond_order": 0.63, "charge": -0.56, "hydrogen_bonds_accepted": 1, "angle_from_the_leaving_atom": 118}, {"atoms": "Ge2–F3", "group": "F", "length_ang": 1.772, "bond_order": 0.63, "charge": -0.56, "hydrogen_bonds_accepted": 1, "angle_from_the_leaving_atom": 119}, {"atoms": "Ge2–F4", "group": "F", "length_ang": 1.765, "bond_order": 0.65, "charge": -0.57, "hydrogen_bonds_accepted": 0, "angle_from_the_leaving_atom": 117}, {"atoms": "Ge2–F6", "group": "F", "length_ang": 3.767, "bond_order": 0, "charge": -0.69, "hydrogen_bonds_accepted": 3, "angle_from_the_leaving_atom": 55}], "other_imaginary_modes_counted_as_real_per_cm": ["22i"]}, {"point": "intermediate 1", "what": "an adduct", "molecules": "GeSiH₃F₄⁻ + 3 H₂O", "free_energy_at_25_C_kJ_per_mol": {"ωB97M-V": -15.8, "PBE0-D3(BJ)": -10.5, "r²SCAN-D4": -21.6, "LC-ωPBE-D3(BJ)": -7.2, "CCSD(T)": -4.3, "ωB97M-V in C-PCM": -23.5}, "energy_without_thermal_terms_by_ωB97M-V_kJ_per_mol": -86.1, "centre": "Ge2", "centre's_charge": 1.47, "centre's_neighbours": [{"atoms": "Ge2–Si5", "group": "SiH₃, which leaves", "length_ang": 2.393, "bond_order": 0.91, "charge": 0.44}, {"atoms": "Ge2–F1", "group": "F", "length_ang": 1.799, "bond_order": 0.58, "charge": -0.57, "hydrogen_bonds_accepted": 1, "angle_from_the_leaving_atom": 125}, {"atoms": "Ge2–F3", "group": "F", "length_ang": 1.858, "bond_order": 0.5, "charge": -0.65, "hydrogen_bonds_accepted": 0, "angle_from_the_leaving_atom": 98}, {"atoms": "Ge2–F4", "group": "F", "length_ang": 1.799, "bond_order": 0.58, "charge": -0.57, "hydrogen_bonds_accepted": 1, "angle_from_the_leaving_atom": 126}, {"atoms": "Ge2–F6", "group": "F", "length_ang": 1.911, "bond_order": 0.44, "charge": -0.62, "hydrogen_bonds_accepted": 1, "angle_from_the_leaving_atom": 90}]}, {"point": "saddle 1", "what": "Between the two ends of its descents, Ge2–O9 forms.", "unstable_mode_per_cm": "51i", "that_mode_mostly_changes": ["Ge2–O9"], "free_energy_at_25_C_kJ_per_mol": {"ωB97M-V": -5.6, "PBE0-D3(BJ)": 2.9, "r²SCAN-D4": -10.7, "LC-ωPBE-D3(BJ)": 4.1, "CCSD(T)": 13.3, "ωB97M-V in C-PCM": -19.1}, "energy_without_thermal_terms_by_ωB97M-V_kJ_per_mol": -77.4, "centre": "Ge2", "centre's_charge": 1.46, "centre's_neighbours": [{"atoms": "Ge2–Si5", "group": "SiH₃, which leaves", "length_ang": 2.386, "bond_order": 0.9, "charge": 0.42}, {"atoms": "Ge2–F1", "group": "F", "length_ang": 1.8, "bond_order": 0.58, "charge": -0.6, "hydrogen_bonds_accepted": 0, "angle_from_the_leaving_atom": 153}, {"atoms": "Ge2–F3", "group": "F", "length_ang": 1.935, "bond_order": 0.41, "charge": -0.63, "hydrogen_bonds_accepted": 1, "angle_from_the_leaving_atom": 89}, {"atoms": "Ge2–F4", "group": "F", "length_ang": 1.815, "bond_order": 0.55, "charge": -0.62, "hydrogen_bonds_accepted": 0, "angle_from_the_leaving_atom": 110}, {"atoms": "Ge2–F6", "group": "F", "length_ang": 1.867, "bond_order": 0.49, "charge": -0.66, "hydrogen_bonds_accepted": 0, "angle_from_the_leaving_atom": 97}, {"atoms": "Ge2–O9", "group": "OH₂", "length_ang": 2.566, "bond_order": 0.14, "charge": -0.77, "hydrogen_bonds_accepted": 0, "angle_from_the_leaving_atom": 77}]}, {"point": "intermediate 2", "what": "an adduct", "molecules": "GeSiH₅OF₄⁻ + 2 H₂O", "free_energy_at_25_C_kJ_per_mol": {"ωB97M-V": -5.7, "PBE0-D3(BJ)": 1.9, "r²SCAN-D4": -14.1, "LC-ωPBE-D3(BJ)": 3.0, "CCSD(T)": 17.8, "ωB97M-V in C-PCM": -16.9}, "energy_without_thermal_terms_by_ωB97M-V_kJ_per_mol": -82.4, "centre": "Ge2", "centre's_charge": 1.46, "centre's_neighbours": [{"atoms": "Ge2–Si5", "group": "SiH₃, which leaves", "length_ang": 2.404, "bond_order": 0.89, "charge": 0.37}, {"atoms": "Ge2–F1", "group": "F", "length_ang": 1.845, "bond_order": 0.51, "charge": -0.64, "hydrogen_bonds_accepted": 0, "angle_from_the_leaving_atom": 99}, {"atoms": "Ge2–F3", "group": "F", "length_ang": 1.824, "bond_order": 0.54, "charge": -0.62, "hydrogen_bonds_accepted": 0, "angle_from_the_leaving_atom": 171}, {"atoms": "Ge2–F4", "group": "F", "length_ang": 1.877, "bond_order": 0.47, "charge": -0.66, "hydrogen_bonds_accepted": 0, "angle_from_the_leaving_atom": 92}, {"atoms": "Ge2–F6", "group": "F", "length_ang": 1.914, "bond_order": 0.43, "charge": -0.63, "hydrogen_bonds_accepted": 1, "angle_from_the_leaving_atom": 95}, {"atoms": "Ge2–O9", "group": "OH₂", "length_ang": 2.203, "bond_order": 0.29, "charge": -0.72, "hydrogen_bonds_accepted": 0, "angle_from_the_leaving_atom": 91}]}, {"point": "saddle 2", "what": "Between the two ends of its descents, Ge2–Si5 breaks, H15 moves from O8 to Si5 and H16 moves from O9 to O8.", "unstable_mode_per_cm": "843i", "that_mode_mostly_changes": ["O8–H15", "Si5–H15"], "free_energy_at_25_C_kJ_per_mol": {"ωB97M-V": 144.2, "PBE0-D3(BJ)": 139.5, "r²SCAN-D4": 113.4, "LC-ωPBE-D3(BJ)": 156.2, "CCSD(T)": 172.9, "ωB97M-V in C-PCM": 133.3}, "energy_without_thermal_terms_by_ωB97M-V_kJ_per_mol": 77.0, "centre": "Ge2", "centre's_charge": 1.83, "centre's_neighbours": [{"atoms": "Ge2–Si5", "group": "SiH₃, which leaves", "length_ang": 3.268, "bond_order": 0.17, "charge": -0.02}, {"atoms": "Ge2–F1", "group": "F", "length_ang": 1.799, "bond_order": 0.57, "charge": -0.58, "hydrogen_bonds_accepted": 0, "angle_from_the_leaving_atom": 68}, {"atoms": "Ge2–F3", "group": "F", "length_ang": 1.817, "bond_order": 0.54, "charge": -0.61, "hydrogen_bonds_accepted": 0, "angle_from_the_leaving_atom": 82}, {"atoms": "Ge2–F4", "group": "F", "length_ang": 1.829, "bond_order": 0.52, "charge": -0.59, "hydrogen_bonds_accepted": 1, "angle_from_the_leaving_atom": 88}, {"atoms": "Ge2–F6", "group": "F", "length_ang": 1.785, "bond_order": 0.58, "charge": -0.6, "hydrogen_bonds_accepted": 0, "angle_from_the_leaving_atom": 164}, {"atoms": "Ge2–O9", "group": "OH", "length_ang": 1.835, "bond_order": 0.66, "charge": -0.83, "hydrogen_bonds_accepted": 1, "angle_from_the_leaving_atom": 95}], "other_changing_bonds": [{"atoms": "Si5–H15", "length_ang": 1.93, "bond_order": 0.43}, {"atoms": "O8–H15", "length_ang": 1.167, "bond_order": 0.46}]}, {"point": "the products' complex", "molecules": "GeHOF₄⁻ + SiH₄ + 2 H₂O", "free_energy_at_25_C_kJ_per_mol": {"ωB97M-V": -38.9, "PBE0-D3(BJ)": -22.2, "r²SCAN-D4": -43.8, "LC-ωPBE-D3(BJ)": -30.0, "CCSD(T)": -26.3, "ωB97M-V in C-PCM": -50.7}, "energy_without_thermal_terms_by_ωB97M-V_kJ_per_mol": -102.3, "centre": "Ge2", "centre's_charge": 1.9, "centre's_neighbours": [{"atoms": "Ge2–Si5", "group": "SiH₄, which leaves", "length_ang": 4.27, "bond_order": 0, "charge": 0.57}, {"atoms": "Ge2–F1", "group": "F", "length_ang": 1.778, "bond_order": 0.6, "charge": -0.59, "hydrogen_bonds_accepted": 0}, {"atoms": "Ge2–F3", "group": "F", "length_ang": 1.778, "bond_order": 0.59, "charge": -0.59, "hydrogen_bonds_accepted": 0}, {"atoms": "Ge2–F4", "group": "F", "length_ang": 1.849, "bond_order": 0.49, "charge": -0.6, "hydrogen_bonds_accepted": 1}, {"atoms": "Ge2–F6", "group": "F", "length_ang": 1.817, "bond_order": 0.54, "charge": -0.63, "hydrogen_bonds_accepted": 0}, {"atoms": "Ge2–O9", "group": "OH", "length_ang": 1.765, "bond_order": 0.8, "charge": -0.88, "hydrogen_bonds_accepted": 0}]}], "barrier": {"at_25_C_kJ_per_mol": {"ωB97M-V": 160.0, "PBE0-D3(BJ)": 150.0, "r²SCAN-D4": 135.0, "LC-ωPBE-D3(BJ)": 163.4, "CCSD(T)": 177.2, "ωB97M-V in C-PCM": 156.8}, "range_over_the_methods_kJ_per_mol": 42.2, "that_range_as_percent_of_ωB97M-V's_barrier": 26, "by_ωB97M-V_it_runs": "from intermediate 1 to saddle 2", "its_parts_by_ωB97M-V_kJ_per_mol": {"energy_in_a_vacuum": 173.5, "the_continuum": -10.4, "zero_point_energy": -10.7, "thermal_enthalpy": -5.9, "minus_T_times_entropy": 13.5}, "the_same_rise_by_the_structures'_B3LYP-D4_kJ_per_mol": 177.0}, "rates": [{"celsius": 25, "barrier_by_ωB97M-V_kJ_per_mol": 160.0, "log10_of_the_rate_per_second_with_1_mol_per_L_of_etchant": {"ωB97M-V": -15.2, "PBE0-D3(BJ)": -13.5, "r²SCAN-D4": -10.9, "LC-ωPBE-D3(BJ)": -15.8, "CCSD(T)": -18.3, "ωB97M-V in C-PCM": -14.7}, "log10_of_the_dilute_rate_constant_from_the_separate_reactants_by_ωB97M-V_L_per_mol_s": -12.5}, {"celsius": 80, "barrier_by_ωB97M-V_kJ_per_mol": 162.0, "log10_of_the_rate_per_second_with_1_mol_per_L_of_etchant": {"ωB97M-V": -11.1, "PBE0-D3(BJ)": -9.6, "r²SCAN-D4": -7.4, "LC-ωPBE-D3(BJ)": -12.1, "CCSD(T)": -14.5, "ωB97M-V in C-PCM": -10.6}}], "no_reactants'_complex": "By ωB97M-V at 25 °C, the lowest that was found lies above both the separate reactants and a saddle or held point that leads on from it, so it's left out, and the path starts from the separate reactants.", "another_path": {"mechanism": "associative: the centre takes a new group, and the bond breaks afterwards", "points": [{"point": "held point 2", "what": "No lower saddle was found for this part, in which Ge2–O9 forms and H17 moves from O9 to F6. In its place this is the structure relaxed with Ge2–O9 held apart, from which DFT falls to the bonded side when it's let go.", "force_left_on_that_bond_eV_per_ang": 0.11, "free_energy_at_25_C_kJ_per_mol": {"ωB97M-V": 50.8, "PBE0-D3(BJ)": 52.4, "r²SCAN-D4": 48.3, "LC-ωPBE-D3(BJ)": 55.5, "CCSD(T)": 54.6, "ωB97M-V in C-PCM": 47.1}, "energy_without_thermal_terms_by_ωB97M-V_kJ_per_mol": -17.3, "centre": "Ge2", "centre's_charge": 1.48, "centre's_neighbours": [{"atoms": "Ge2–Si5", "group": "SiH₃, which leaves", "length_ang": 2.41, "bond_order": 0.89, "charge": 0.5}, {"atoms": "Ge2–F1", "group": "F", "length_ang": 1.767, "bond_order": 0.65, "charge": -0.57, "hydrogen_bonds_accepted": 0, "angle_from_the_leaving_atom": 117}, {"atoms": "Ge2–F3", "group": "F", "length_ang": 1.764, "bond_order": 0.65, "charge": -0.57, "hydrogen_bonds_accepted": 0, "angle_from_the_leaving_atom": 119}, {"atoms": "Ge2–F4", "group": "F", "length_ang": 1.774, "bond_order": 0.63, "charge": -0.56, "hydrogen_bonds_accepted": 1, "angle_from_the_leaving_atom": 117}, {"atoms": "Ge2–O9", "group": "OH₂", "length_ang": 3.456, "bond_order": 0, "charge": -0.8, "hydrogen_bonds_accepted": 1, "angle_from_the_leaving_atom": 62}]}, {"point": "intermediate 3", "what": "an adduct", "molecules": "GeSiH₄OF₃⁻ + HF + 2 H₂O", "free_energy_at_25_C_kJ_per_mol": {"ωB97M-V": -3.3, "PBE0-D3(BJ)": -5.2, "r²SCAN-D4": -12.2, "LC-ωPBE-D3(BJ)": -2.0, "CCSD(T)": 7.6, "ωB97M-V in C-PCM": -17.2}, "energy_without_thermal_terms_by_ωB97M-V_kJ_per_mol": -74.6, "centre": "Ge2", "centre's_charge": 1.43, "centre's_neighbours": [{"atoms": "Ge2–Si5", "group": "SiH₃, which leaves", "length_ang": 2.389, "bond_order": 0.91, "charge": 0.4}, {"atoms": "Ge2–F1", "group": "F", "length_ang": 1.915, "bond_order": 0.42, "charge": -0.64, "hydrogen_bonds_accepted": 1, "angle_from_the_leaving_atom": 95}, {"atoms": "Ge2–F3", "group": "F", "length_ang": 1.797, "bond_order": 0.59, "charge": -0.6, "hydrogen_bonds_accepted": 0, "angle_from_the_leaving_atom": 122}, {"atoms": "Ge2–F4", "group": "F", "length_ang": 1.895, "bond_order": 0.46, "charge": -0.67, "hydrogen_bonds_accepted": 0, "angle_from_the_leaving_atom": 92}, {"atoms": "Ge2–O9", "group": "OH", "length_ang": 1.817, "bond_order": 0.71, "charge": -0.84, "hydrogen_bonds_accepted": 1, "angle_from_the_leaving_atom": 127}]}, {"point": "saddle 3", "what": "Between the two ends of its descents, Ge2–F6 forms, H13 moves from F6 to O7 and H16 moves from O7 to O9.", "unstable_mode_per_cm": "494i", "that_mode_mostly_changes": ["O7–H16", "O9–H16"], "free_energy_at_25_C_kJ_per_mol": {"ωB97M-V": 32.2, "PBE0-D3(BJ)": 35.6, "r²SCAN-D4": 14.3, "LC-ωPBE-D3(BJ)": 38.0, "CCSD(T)": 62.6, "ωB97M-V in C-PCM": 32.6}, "energy_without_thermal_terms_by_ωB97M-V_kJ_per_mol": -36.7, "note": "By ωB97M-V, with the thermal terms, it lies under a neighbouring minimum, and so is no barrier from that side.", "centre": "Ge2", "centre's_charge": 1.42, "centre's_neighbours": [{"atoms": "Ge2–Si5", "group": "SiH₃, which leaves", "length_ang": 2.394, "bond_order": 0.9, "charge": 0.39}, {"atoms": "Ge2–F1", "group": "F", "length_ang": 1.882, "bond_order": 0.47, "charge": -0.67, "hydrogen_bonds_accepted": 0, "angle_from_the_leaving_atom": 96}, {"atoms": "Ge2–F3", "group": "F", "length_ang": 1.999, "bond_order": 0.35, "charge": -0.62, "hydrogen_bonds_accepted": 1, "angle_from_the_leaving_atom": 88}, {"atoms": "Ge2–F4", "group": "F", "length_ang": 1.889, "bond_order": 0.46, "charge": -0.67, "hydrogen_bonds_accepted": 0, "angle_from_the_leaving_atom": 97}, {"atoms": "Ge2–F6", "group": "F", "length_ang": 2.045, "bond_order": 0.32, "charge": -0.64, "hydrogen_bonds_accepted": 1, "angle_from_the_leaving_atom": 84}, {"atoms": "Ge2–O8", "group": "OH", "length_ang": 1.84, "bond_order": 0.68, "charge": -0.91, "hydrogen_bonds_accepted": 0, "angle_from_the_leaving_atom": 168}], "other_changing_bonds": [{"atoms": "F6–H13", "length_ang": 1.477, "bond_order": 0.17}, {"atoms": "O7–H13", "length_ang": 1.022, "bond_order": 0.66}, {"atoms": "O7–H16", "length_ang": 1.235, "bond_order": 0.4}, {"atoms": "O9–H16", "length_ang": 1.184, "bond_order": 0.44}]}, {"point": "intermediate 4", "what": "an adduct", "molecules": "GeSiH₄OF₄²⁻ + H₃O⁺ + H₂O", "free_energy_at_25_C_kJ_per_mol": {"ωB97M-V": 34.7, "PBE0-D3(BJ)": 39.7, "r²SCAN-D4": 19.4, "LC-ωPBE-D3(BJ)": 41.8, "CCSD(T)": 63.9, "ωB97M-V in C-PCM": 35.1}, "energy_without_thermal_terms_by_ωB97M-V_kJ_per_mol": -38.3, "centre": "Ge2", "centre's_charge": 1.42, "centre's_neighbours": [{"atoms": "Ge2–Si5", "group": "SiH₃, which leaves", "length_ang": 2.394, "bond_order": 0.9, "charge": 0.39}, {"atoms": "Ge2–F1", "group": "F", "length_ang": 1.889, "bond_order": 0.46, "charge": -0.67, "hydrogen_bonds_accepted": 0, "angle_from_the_leaving_atom": 95}, {"atoms": "Ge2–F3", "group": "F", "length_ang": 2.054, "bond_order": 0.31, "charge": -0.61, "hydrogen_bonds_accepted": 1, "angle_from_the_leaving_atom": 86}, {"atoms": "Ge2–F4", "group": "F", "length_ang": 1.877, "bond_order": 0.47, "charge": -0.66, "hydrogen_bonds_accepted": 0, "angle_from_the_leaving_atom": 99}, {"atoms": "Ge2–F6", "group": "F", "length_ang": 2.006, "bond_order": 0.35, "charge": -0.64, "hydrogen_bonds_accepted": 1, "angle_from_the_leaving_atom": 86}, {"atoms": "Ge2–O8", "group": "OH", "length_ang": 1.839, "bond_order": 0.68, "charge": -0.9, "hydrogen_bonds_accepted": 0, "angle_from_the_leaving_atom": 167}]}, {"point": "saddle 4", "what": "Between the two ends of its descents, Ge2–Si5 breaks and H13 moves from O7 to Si5.", "unstable_mode_per_cm": "958i", "that_mode_mostly_changes": ["O7–H13", "Si5–H13"], "free_energy_at_25_C_kJ_per_mol": {"ωB97M-V": 149.3, "PBE0-D3(BJ)": 145.6, "r²SCAN-D4": 117.4, "LC-ωPBE-D3(BJ)": 161.7, "CCSD(T)": 179.2, "ωB97M-V in C-PCM": 142.1}, "energy_without_thermal_terms_by_ωB97M-V_kJ_per_mol": 83.2, "centre": "Ge2", "centre's_charge": 1.79, "centre's_neighbours": [{"atoms": "Ge2–Si5", "group": "SiH₃, which leaves", "length_ang": 3.145, "bond_order": 0.22, "charge": 0.04}, {"atoms": "Ge2–F1", "group": "F", "length_ang": 1.828, "bond_order": 0.53, "charge": -0.58, "hydrogen_bonds_accepted": 1, "angle_from_the_leaving_atom": 83}, {"atoms": "Ge2–F3", "group": "F", "length_ang": 1.844, "bond_order": 0.5, "charge": -0.59, "hydrogen_bonds_accepted": 1, "angle_from_the_leaving_atom": 101}, {"atoms": "Ge2–F4", "group": "F", "length_ang": 1.821, "bond_order": 0.53, "charge": -0.61, "hydrogen_bonds_accepted": 0, "angle_from_the_leaving_atom": 72}, {"atoms": "Ge2–F6", "group": "F", "length_ang": 1.792, "bond_order": 0.57, "charge": -0.61, "hydrogen_bonds_accepted": 0, "angle_from_the_leaving_atom": 166}, {"atoms": "Ge2–O9", "group": "OH", "length_ang": 1.813, "bond_order": 0.71, "charge": -0.88, "hydrogen_bonds_accepted": 0, "angle_from_the_leaving_atom": 84}], "other_changing_bonds": [{"atoms": "Si5–H13", "length_ang": 1.914, "bond_order": 0.44}, {"atoms": "O7–H13", "length_ang": 1.191, "bond_order": 0.43}]}, "the products' complex"], "barrier_at_25_C_kJ_per_mol": {"ωB97M-V": 165.1, "PBE0-D3(BJ)": 156.1, "r²SCAN-D4": 139.0, "LC-ωPBE-D3(BJ)": 168.9, "CCSD(T)": 183.5, "ωB97M-V in C-PCM": 165.6}}, "net_reaction": {"about": "That bond's reaction with the neutral reagent, between separate molecules in the continuum with no explicit water, each at 1 mol/L but for water, which is pure. Against eight measured equilibria, ωB97M-V's net reactions are 28 kJ/mol (109%) too favourable for the four in which HF replaces a borate's OH, and 6 (47%) off on average for the rest. Against the NBS tables (Wagman et al., J. Phys. Chem. Ref. Data 11, Suppl. 2, 1982), ωB97M-V in SMD hydrates a lone HF 14 kJ/mol (43%) too weakly, and a water 4 kJ/mol (16%) too strongly, which by itself makes the side with HF too high.", "smiles": "F + [F][Ge]([F])([F])[SiH3] >> [F][Ge]([F])([F])[F] + [SiH4]", "free_energy_at_25_C_kJ_per_mol": {"ωB97M-V": 9.3, "PBE0-D3(BJ)": 19.8, "r²SCAN-D4": 4.1, "LC-ωPBE-D3(BJ)": 12.8, "CCSD(T)": 12.6, "ωB97M-V in C-PCM": 12.2}, "energy_without_thermal_terms_by_ωB97M-V_kJ_per_mol": 17.5}, "other_saddles_or_held_points": {"about": "These are the structures' own B3LYP-D4 energies, with no thermal terms, above the separate reactants. None is on the paths above.", "list": [{"between": ["intermediate 3", "intermediate 2"], "is_a_saddle": true, "energy_kJ_per_mol": -35.5, "changing_bonds_ang": ["Ge–F 2.04", "F–H 1.44", "O–H 1.03", "O–H 1.16", "O–H 1.52", "O–H 1.03", "O–H 1.27"]}, {"between": ["the products' complex", "intermediate 3"], "is_a_saddle": true, "energy_kJ_per_mol": 113.6, "changing_bonds_ang": ["Ge–Si 3.17", "Ge–F 1.84", "Si–H 1.91", "O–H 1.19"]}]}, "starts_in_the_search": 7311, "series": ["Ge–SiH₃, with F or SiH₃ on the centre, in which what changes is the number of SiH₃ groups on the centre", "Ge–SiH₃, with H or F on the centre, in which what changes is the number of F groups on the centre", "Ge–SiH₃, with OH or F on the centre, in which what changes is the number of F groups on the centre", "MF₃–M′H₃, in which what changes is the elements M and M′", "GeF₃–SiH₃ with each etchant"], "structures_ang": {"the separate cluster": ["F 1.167 -0.779 1.981", "Ge 0.821 0.247 0.587", "F 0.825 1.839 1.349", "F 2.397 0.262 -0.208", "Si -1.084 -0.326 -0.771", "H -0.753 -1.654 -1.324", "H -1.152 0.745 -1.784", "H -2.221 -0.335 0.171"], "held point 1": ["F 1.302 0.357 2.599", "Ge 1.073 1.501 1.265", "F 2.550 1.188 0.338", "F 1.537 3.000 2.072", "Si -1.048 1.503 0.103", "F -0.337 -1.428 -0.640", "O -2.484 -1.260 -2.077", "O 1.950 -0.863 -1.729", "O -0.080 -2.173 1.835", "H -1.529 2.875 0.380", "H -1.869 0.477 0.761", "H -0.722 1.302 -1.317", "H -2.306 -0.575 -2.738", "H -1.646 -1.315 -1.535", "H 1.069 -1.078 -1.312", "H 2.328 -0.187 -1.147", "H -0.182 -1.886 0.885", "H 0.393 -1.438 2.256"], "intermediate 1": ["F -0.712 -1.410 -0.509", "Ge 0.237 -0.874 0.922", "F -1.106 -1.565 2.004", "F -0.309 0.775 1.391", "Si 2.090 -2.052 1.875", "F 1.415 -0.009 -0.309", "O -2.661 1.806 0.117", "O 0.685 1.849 -2.115", "O -1.779 0.569 -2.252", "H 2.998 -1.025 2.435", "H 1.612 -2.976 2.927", "H 2.745 -2.788 0.769", "H -1.913 1.520 0.671", "H -2.449 1.414 -0.760", "H 0.598 2.699 -1.658", "H 0.999 1.221 -1.424", "H -0.940 1.085 -2.307", "H -1.510 -0.238 -1.775"], "saddle 1": ["F -1.087 0.815 -2.134", "Ge -1.006 1.420 -0.440", "F -1.730 -0.311 0.033", "F -2.677 2.125 -0.377", "Si 0.003 1.553 1.718", "F -0.304 3.009 -1.121", "O -0.794 -2.770 -0.250", "O 1.816 -2.007 -0.083", "O 1.379 0.568 -0.853", "H 1.030 2.622 1.740", "H 0.615 0.245 2.046", "H -1.058 1.865 2.710", "H -1.011 -3.084 -1.141", "H -1.187 -1.865 -0.191", "H 2.063 -2.033 0.854", "H 1.552 -0.371 -0.582", "H 0.891 -2.362 -0.116", "H 1.505 0.581 -1.814"], "intermediate 2": ["F 1.757 0.280 2.782", "Ge 0.324 -0.160 1.706", "F 0.278 -1.842 2.408", "F -0.931 0.309 3.021", "Si 0.056 1.950 0.586", "F 1.497 -0.907 0.391", "O 1.356 -0.612 -2.252", "O -1.342 -0.408 -2.009", "O -1.362 -1.015 0.574", "H 0.974 2.076 -0.575", "H 0.361 3.031 1.558", "H -1.343 2.110 0.116", "H 1.770 0.232 -2.487", "H 1.481 -0.695 -1.276", "H -1.778 -1.062 -2.577", "H -0.375 -0.476 -2.222", "H -1.346 -1.981 0.670", "H -1.378 -0.831 -0.414"], "saddle 2": ["F -1.357 -1.089 1.987", "Ge 0.192 -0.202 1.759", "F 1.094 -1.746 2.080", "F -0.781 1.223 1.151", "Si -0.713 -1.815 -0.936", "F 0.321 0.417 3.428", "O -0.700 2.547 -1.248", "O 1.082 0.633 -1.500", "O 1.685 0.553 1.005", "H -2.201 -1.613 -0.888", "H -0.497 -3.074 -0.149", "H -0.512 -2.308 -2.352", "H -1.506 2.435 -1.776", "H 0.432 1.403 -1.570", "H 0.406 -0.261 -1.174", "H 1.520 0.761 -0.601", "H -0.912 2.170 -0.368", "H 2.446 -0.034 1.150"], "the products' complex": ["F -1.405 -1.031 3.472", "Ge -0.880 -0.084 2.062", "F 0.373 1.141 2.366", "F 0.484 -1.313 1.844", "Si -0.015 2.024 -1.549", "F -2.147 1.157 2.457", "O -0.296 -1.984 -1.320", "O 2.197 -1.444 -0.250", "O -1.573 -0.351 0.462", "H 0.612 3.043 -2.429", "H -0.789 1.076 -2.386", "H 1.049 1.297 -0.818", "H -0.430 -1.564 -2.184", "H 1.693 -1.327 0.584", "H -0.915 2.704 -0.588", "H 0.651 -1.820 -1.099", "H 2.456 -0.546 -0.508", "H -1.066 -0.979 -0.115"], "held point 2": ["F -2.410 1.673 -2.995", "Ge -1.222 0.934 -1.915", "F 0.220 1.060 -2.923", "F -1.628 -0.776 -2.151", "Si -1.151 1.735 0.356", "F 1.901 -0.022 2.450", "O 0.250 -2.040 2.430", "O 0.346 -2.179 -0.448", "O 1.585 0.212 -0.032", "H -0.051 2.714 0.402", "H -0.983 0.537 1.194", "H -2.478 2.366 0.521", "H 0.883 -1.268 2.486", "H 0.162 -2.191 1.467", "H 0.822 -1.312 -0.387", "H -0.450 -1.979 -0.966", "H 1.767 0.155 0.967", "H 2.437 0.383 -0.456"], "intermediate 3": ["F 2.027 0.065 -0.273", "Ge 1.040 0.030 1.367", "F 2.625 0.049 2.213", "F 0.198 0.156 3.060", "Si -0.102 -2.008 0.865", "F -3.163 0.534 -0.720", "O -1.075 1.645 -1.257", "O 0.690 0.049 -2.593", "O 0.501 1.721 0.979", "H 0.177 -2.439 -0.524", "H 0.373 -3.030 1.829", "H -1.551 -1.766 1.055", "H -2.281 0.986 -0.941", "H -0.517 1.063 -1.835", "H 1.246 -0.016 -1.781", "H 0.359 -0.850 -2.741", "H -0.011 2.068 1.729", "H -0.536 1.743 -0.432"], "saddle 3": ["F 2.426 -0.557 1.678", "Ge 0.853 0.228 1.006", "F 1.004 -0.921 -0.623", "F 0.595 1.178 2.618", "Si 1.929 1.985 -0.214", "F -0.873 1.063 0.294", "O -2.589 -0.409 -0.759", "O -0.192 -1.146 1.640", "O -1.020 -2.083 -1.507", "H 3.402 1.780 -0.283", "H 1.412 2.050 -1.606", "H 1.684 3.303 0.432", "H -1.941 0.245 -0.317", "H -2.993 0.054 -1.511", "H -0.152 -1.677 -1.151", "H -1.846 -1.304 -1.172", "H -0.540 -0.871 2.501", "H -1.160 -2.918 -1.028"], "intermediate 4": ["F 2.389 -0.517 1.709", "Ge 0.814 0.273 1.027", "F 0.998 -0.901 -0.648", "F 0.545 1.214 2.629", "Si 1.958 1.963 -0.224", "F -0.878 1.078 0.312", "O -2.667 -0.431 -0.725", "O -0.205 -1.136 1.626", "O -0.953 -2.051 -1.512", "H 3.398 1.630 -0.392", "H 1.359 2.112 -1.576", "H 1.871 3.279 0.466", "H -2.031 0.222 -0.303", "H -3.099 0.043 -1.452", "H -0.080 -1.591 -1.136", "H -1.751 -1.412 -1.214", "H -0.604 -0.870 2.468", "H -1.064 -2.903 -1.055"], "saddle 4": ["F 1.520 0.938 0.153", "Ge 0.742 0.018 1.528", "F -0.542 1.340 1.580", "F 1.928 -1.330 1.228", "Si -0.359 -1.770 -0.813", "F 1.741 0.811 2.786", "O -1.699 0.998 -0.721", "O 0.254 2.263 -1.888", "O -0.344 -1.009 2.555", "H 0.907 -1.913 -1.604", "H -1.426 -2.136 -1.817", "H -0.370 -2.944 0.117", "H -1.102 -0.023 -0.577", "H -1.056 1.539 -1.292", "H 0.506 1.922 -2.761", "H 0.871 1.838 -1.255", "H -1.575 1.371 0.185", "H 0.005 -1.914 2.594"]}, "run_times": ["search by a learned potential (OrbMol-v2) plus a model of solvation, 2 runs (10 to 18 atoms): 170 to 1,433 s each on 16 vCPUs (AMD EPYC, Intel Xeon).", "convergence of saddles, with the descents to their ends, by B3LYP-D4 in C-PCM water, in PySCF, 7 runs (18 atoms): 283 to 1,119 s each on 8 vCPUs (AMD EPYC, Intel Xeon).", "relaxation of the lowest candidates by B3LYP-D4 in C-PCM water, in PySCF, 7 runs (18 atoms): 63 to 1,028 s each on 8 vCPUs (AMD EPYC, Intel Xeon).", "vibrations by B3LYP-D4 in C-PCM water, in PySCF, 12 runs (18 atoms): 261 to 411 s each on 16 vCPUs (AMD EPYC, Intel Xeon).", "def2-TZVPD single points in PySCF, in four functionals in SMD water, and in ωB97M-V also in C-PCM and a vacuum, 18 runs (2 to 18 atoms): 11 to 417 s each on 4 vCPUs (AMD EPYC, Intel Xeon).", "search by a learned potential (OrbMol-v2) plus a model of solvation, 4 runs (2 to 8 atoms): 11 to 167 s each on 4 vCPUs (AMD EPYC).", "relaxation of the lowest candidates by B3LYP-D4 in C-PCM water, in PySCF, 5 runs (2 to 10 atoms): 12 to 149 s each on 4 vCPUs (AMD EPYC, Intel Xeon).", "vibrations by B3LYP-D4 in C-PCM water, in PySCF, 5 runs (2 to 10 atoms): 7 to 129 s each on 4 vCPUs (AMD EPYC, Intel Xeon)."]}